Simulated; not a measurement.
{"formula": "SbOF3", "space_group": "P-1", "property": "surface energy and band edges", "of": {"face": "(0 0 1)", "termination": "F, with F at 0.57 Å and SbF at 1.39 Å beneath it as cut"}, "method": {"name": "r²SCAN+rVV10 on a slab, with HSE06 for the band edges that are marked so", "program": "dft", "known_error": "In our tests on ten faces, ionisation energies were on average 0.4 eV off in HSE06 and 0.8 in r²SCAN, and up to 1.1 and 1.7 too low (MgO), and seven faces' affinities 0.3 and 0.4 eV off on average, and up to 0.9 and 1.2; the surface energy is untested."}, "notes": ["Layers, chains or molecules can stay where the learned potential left them, with forces under the limit, so the outer atoms' moves are unsure.", "The cut breaks 4.8 Sb–F (2.05 Å) bonds per nm², for the two new faces together.", "The slab is bare and stoichiometric. A learned potential (PET-OMat) chose its cut and starting positions, from which r²SCAN+rVV10 relaxed it, with its middle held. A reconstruction may have been missed.", "The values leave out spin–orbit coupling.", "The remaining notes are on the crystal's structure and ground state.", "The gap of a halide in r²SCAN+rVV10 is typically 25 to 35% too narrow, by our tests."], "caution": "Some of these results are doubtful; see the notes after them.", "structure": {"cell": {"a": 5.428, "b": 7.787, "c": 8.277, "alpha": 95.44, "beta": 115.02, "gamma": 100.42}, "sites": [["Sb", "2i", 0.0284, 0.0281, 0.2103], ["Sb", "2i", 0.0877, 0.3159, 0.5736], ["O", "2i", 0.0314, 0.7688, 0.6785], ["O", "2i", 0.1288, 0.8903, 0.3969], ["F", "2i", 0.0641, 0.8587, 0.0159], ["F", "2i", 0.184, 0.4475, 0.8003], ["F", "2i", 0.2336, 0.559, 0.5192], ["F", "2i", 0.3437, 0.1038, 0.9061], ["F", "2i", 0.4011, 0.1293, 0.2699], ["F", "2i", 0.4458, 0.2766, 0.6463]], "relaxed_in": "r²SCAN+rVV10", "starting_structure": "a calculated one from the Alexandria database", "slab": {"atoms": 60, "thickness_A": 22.1, "surface_cell": {"a": 5.43, "b": 7.79, "gamma": 100.4}}}, "values": {"surface_energy_J_per_m2": 0.28, "ionisation_energy_eV": 10.21, "electron_affinity_eV": 6.55, "ionisation_energy_hse06_eV": 11.23, "electron_affinity_hse06_eV": 6.33, "gap_at_face_eV": 3.66, "tensile_surface_stress_averaged_over_directions_N_per_m": 0.4, "outer_atoms_move_out_from_slab_middle_A": {"F": 0.07}}, "ground_state": {"method": "r²SCAN+rVV10", "program": "dft", "energy_above_hull_meV_per_atom": 33, "magnetic_order": "none"}, "notes_on_the_results": {"notes": ["Relaxing moves F atoms by up to 2.3 Å, so the values are of a face that has rearranged, and may no longer end as it was cut.", "Another cut of this face gives 0.28 J/m².", "The remaining notes are on the crystal's structure and ground state.", "The crystal's relaxation moved far from the starting structure.", "Another structure of this formula, one built by analogy with a form of IOF₃, in space group P2_12_12_1, whose strongest bonds, judged by their lengths, form a three-dimensional network, lies 27 meV per atom below the crystal."]}, "run_times": {"this_property": ["The learned potential PET-OMat, first guess at the structure, which DFT may not use (20 atoms): 11 s on 4 vCPUs (AMD EPYC).", "The learned potential PET-OMat, screening and relaxations of candidate slabs, 4 runs: from 1.8 min (at most 128 atoms, 1 face) to 8.7 min (at most 128 atoms, 13 faces) on 16 vCPUs, summing to 19 min.", "r²SCAN+rVV10 relaxation in a fixed cell, 8 runs (cell with vacuum): from 25 s (40 atoms, 9 k-points, 8 steps) to 53 s (100 atoms, 6 k-points, 5 steps) on 16 vCPUs (AMD EPYC), summing to 5.0 min.", "r²SCAN+rVV10 single point, 14 runs: from 8 s (20 atoms, 48 k-points) to 45 s (100 atoms, 9 k-points, cell with vacuum) on 16 vCPUs (AMD EPYC), summing to 4.1 min.", "r²SCAN+rVV10 single point (20 atoms, 54 k-points): 9 s on 16 vCPUs (AMD EPYC).", "r²SCAN+rVV10 single point with band energies, 4 runs (cell with vacuum): from 47 s (60 atoms, 12 k-points, bands at 29 k-points) to 87 s (100 atoms, 9 k-points, bands at 20 k-points) on 16 vCPUs (AMD EPYC), summing to 3.9 min.", "r²SCAN+rVV10 single point with band energies, 2 runs (20 atoms, bands at 1 k-point): 14 s (18 k-points) and 16 s (24 k-points) on 4 vCPUs (AMD EPYC).", "HSE06 single point with band energies (20 atoms, 18 k-points, bands at 1 k-point): 29 s on 16 vCPUs (AMD EPYC).", "HSE06 single point, 4 runs (cell with vacuum): from 49 s to 62 s (both of those: 40 atoms, 6 k-points) on 16 vCPUs (AMD EPYC), summing to 3.7 min.", "Together these used 9.7 vCPU-hours.", "These runs were for 4 cuts of its faces together."]}}